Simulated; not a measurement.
{"formula": "Mo2Ru5GaB2", "space_group": "P4/mbm", "property": "orbital make-up of the electronic states", "method": {"name": "r²SCAN, with Löwdin's projections of the states", "program": "our DFT code", "known_error": "In our tests on 61 crystals, our DFT code and VASP agreed within 0.05 eV on a centre and 1 point on a share nine times in ten, but another choice of orbitals often changes a share by 10 to 60% of itself, and typically moves a centre by 0.1 eV, or by 0.3 for an early metal's d and 0.7 for a metal's p."}, "notes": ["Our DFT code projects the states on free atoms' orbitals, made orthogonal by Löwdin's method, and our own script averages over energy, so counts and shares are approximate.", "A shell's centre is the mean energy of the middle 80% of its filled states, over all its element's atoms, and its marks are the means around their 10% and 90% points. Its count includes its share of the bonds, so a formally empty shell has one too.", "Energies are from the Fermi level, and states are counted down to −12 eV, or −17 for Mo 4d, Ga 4s, Ga 4p and B 2p. A shell may have gaps between its marks, so its centre is a mean and needn't be a level. Weight in a distant band can pull a mark far out, and the centre too.", "Densities of states are of both spins, and are converged to about 5%, except beside narrow peaks and in dips. Those at the Fermi level are averaged over about 0.1 eV, so beside a steep edge they take in its tail.", "The rest of the states lies in shells that aren't named, such as most elements' outer s, or in no orbital, as between the atoms. Most metals' empty p shells aren't projected on, so their neighbours' counts and shares take in part of that weight."], "structure": {"cell": {"a": 9.259, "c": 2.891}, "sites": [["Mo", "4g", 0.1783, 0.6783, 0], ["Ru", "2c", 0, 0.5, 0.5], ["Ru", "8j", 0.0673, 0.2163, 0.5], ["Ga", "2a", 0, 0, 0], ["B", "4g", 0.3749, 0.8749, 0]], "relaxed_in": "r²SCAN", "starting_structure": "a calculated one from the Alexandria database"}, "values": {"filled_shells": {"Mo 4d": {"electrons_per_atom": 4.9, "centre_eV": -2.98, "lower_mark_eV": -5.6, "upper_mark_eV": -0.8}, "Ru 4d": {"electrons_per_atom": 7.2, "centre_eV": -3.23, "lower_mark_eV": -6.2, "upper_mark_eV": -1.0}, "Ga 4s": {"electrons_per_atom": 1.0, "centre_eV": -7.75, "lower_mark_eV": -9.6, "upper_mark_eV": -4.4}, "Ga 4p": {"electrons_per_atom": 2.2, "centre_eV": -3.94, "lower_mark_eV": -7.3, "upper_mark_eV": -1.5}, "B 2p": {"electrons_per_atom": 2.4, "centre_eV": -4.85, "lower_mark_eV": -6.8, "upper_mark_eV": -2.0}}, "states_at_the_fermi_level_per_eV_per_atom": 0.3, "mean_states_per_eV_per_atom_in_ranges_from_the_fermi_level": {"−1.5 to 0 eV": 0.69, "−0.3 to 0 eV": 0.3, "0 to 0.3 eV": 0.53, "0 to 1.5 eV": 0.71}, "shares_at_the_fermi_level_percent": {"Mo 4d": 44, "Ru 4d": 43, "B 2p": 3, "Ga 4p": 2, "the rest": 8}, "states_at_the_fermi_level_per_eV_per_atom_of_its_element": {"Mo 4d": 0.65, "Ru 4d": 0.26, "Ga 4s": 0.011, "Ga 4p": 0.056, "B 2p": 0.044}}, "ground_state": {"method": "r²SCAN", "program": "our DFT code", "energy_above_hull_meV_per_atom": 0, "magnetic_order": "none"}, "notes_on_the_results": {"notes": ["Within 1.5 eV of the Fermi level the density of states, per eV and atom and averaged over about 0.1 eV, is highest (1.12) at +1.25 eV. Within 1.5 eV of the Fermi level it is lowest (0.27) at −0.10 eV."]}, "run_times": {"this_property": ["Our DFT code, r²SCAN single point with density of states (20 atoms, 192 k-points, 1,127-point k-mesh for the density of states): 29 s on 16 vCPUs (AMD EPYC)."]}}